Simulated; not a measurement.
{"formula": "Tl4Mg3Cl10", "space_group": "I4/mmm", "property": "spin–orbit splittings at the band edges", "method": {"name": "r²SCAN with spin–orbit coupling", "program": "dft", "known_error": "In our tests on 11 semiconductors with no atom heavier than tellurium, r²SCAN's split-off energies were typically 5% under the measured ones (in Carrier and Wei, arXiv:cond-mat/0403409), while its gaps are usually too narrow, and its spin splittings have had only one test against measurement (Sakano et al., arXiv:1205.3005)."}, "notes": ["The bands, and so the gap, were made self-consistent with spin–orbit coupling, with no atom moved.", "The crystal has an inversion, which with time reversal keeps every level twofold, so no band's spins are split.", "Coordinates of k are in the reciprocal axes of the conventional cell.", "The remaining notes are on the crystal's structure and ground state.", "Without spin–orbit coupling, the gap in r²SCAN+rVV10 of a halide of Tl or Pb is typically about 10% too narrow.", "With spin–orbit coupling a gap in r²SCAN+rVV10 is usually too narrow, so it needn't be nearer the real one than the gap without."], "structure": {"cell": {"a": 4.93, "c": 35.468}, "sites": [["Tl", "4e", 0, 0, 0.2987], ["Tl", "4e", 0, 0, 0.4316], ["Mg", "2a", 0, 0, 0], ["Mg", "4e", 0, 0, 0.141], ["Cl", "4c", 0, 0.5, 0], ["Cl", "4e", 0, 0, 0.0698], ["Cl", "4e", 0, 0, 0.21], ["Cl", "8g", 0, 0.5, 0.138]], "relaxed_in": "r²SCAN+rVV10", "starting_structure": "a calculated one from the Alexandria database"}, "values": {"r²SCAN_gap_without_the_coupling_eV": 4.56, "r²SCAN_gap_with_the_coupling_eV": 4.23, "valence_top_at": "near k = (0.46, 0, 0.04)", "conduction_bottom_at": "zone-boundary point k = (0.5, 0, 0.5)", "valence_spin_splitting_meV": 0, "valence_spin_splitting_coefficient_α_eV_Å": 0, "conduction_spin_splitting_meV": 0, "conduction_spin_splitting_coefficient_α_eV_Å": 0}, "ground_state": {"method": "r²SCAN+rVV10", "program": "dft", "energy_above_hull_meV_per_atom": 14, "magnetic_order": "none"}, "notes_on_the_results": {"notes": ["Without the coupling, neither edge is a threefold level that lies clear of the other bands, so no split-off energy is given."]}, "run_times": {"this_property": ["r²SCAN single point, 2 runs (17 atoms): 5 s (25 k-points) and 11 s (128 k-points) on 4 vCPUs (Intel Xeon).", "r²SCAN single point with band energies, 2 runs (17 atoms, 25 k-points): 5 s (bands at 31 k-points) and 6 s (bands at 40 k-points) on 16 vCPUs (AMD EPYC).", "r²SCAN single point with band energies (17 atoms, 25 k-points, bands at 19 k-points): 12 s on 4 vCPUs (Intel Xeon).", "r²SCAN+SOC single point with band energies (17 atoms, 25 k-points, with a search for the band edges over many further k-points): 22 s on 16 vCPUs (Intel Xeon).", "Together these used 11 vCPU-minutes."]}}